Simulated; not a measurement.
{"formula": "Mg8Ag2Sn", "space_group": "C2/m", "property": "Mössbauer parameters", "of": {"nucleus": "119Sn"}, "method": {"name": "r²SCAN", "program": "dft", "known_error": "In our tests its isomer shifts missed 27 measured ones by 0.12 mm/s on average, and its splittings were typically a quarter off, and too large for tin(II)."}, "notes": ["The parameters are for atoms at rest. Velocities are for the γ ray of 23.87 keV. The splitting has the sign of eQVzz, for the excited level's tabulated quadrupole moment Q of −132 mb (Stone, IAEA, INDC(NDS)-0833, 2021).", "The isomer shift is against CaSnO₃ or SnO₂, from the density at the nucleus by a straight line that is fitted to the measured shifts of 27 sites. How well it ranks similar crystals hasn't been tested.", "Spin–orbit coupling is left out, which can move the gradients at and beside Sn. In our tests it moved some heavy elements' by next to nothing, and Bi's in Bi₂Se₃ by over half."], "structure": {"cell": {"a": 7.906, "b": 12.844, "c": 5.084, "beta": 110.03}, "sites": [["Mg", "4g", 0, 0.2313, 0], ["Mg", "4i", 0.3976, 0, 0.2017], ["Mg", "8j", 0.2054, 0.1212, 0.6041], ["Ag", "4h", 0, 0.3055, 0.5], ["Sn", "2a", 0, 0, 0]], "relaxed_in": "r²SCAN", "starting_structure": "a calculated one from the Alexandria database"}, "values": {"sites": {"Sn": {"isomer_shift_mm_per_s": 2.19, "quadrupole_splitting_mm_per_s": -0.94, "Vzz_1e21_V_per_m2": 11.2, "asymmetry": 0.28, "Vzz_axis": "at 79° to its shortest bond (to Mg)"}}}, "ground_state": {"method": "r²SCAN", "program": "dft", "energy_above_hull_meV_per_atom": 108, "magnetic_order": "none"}, "notes_on_the_results": {"notes": ["By Löwdin's projections, Sn's valence shell holds 1.83 s and 4.23 p electrons, of which the p orbital along the axis of Vzz holds 1.36 electrons, and the two across it 1.43 each on average. These counts move charge from anions to cations, so they compare only between sites with like neighbours, and to about 0.03 electron. In our tests an imbalance of under 0.2 electron followed the gradient poorly. In a few test crystals an s electron was worth about +3.6 mm/s of shift, and a p electron −0.4."]}, "run_times": {"this_property": ["r²SCAN single point with electric field gradients, 2 runs (11 atoms): 12 s (350 k-points) and 19 s (825 k-points) on 16 vCPUs (Intel Xeon).", "r²SCAN single point (11 atoms, 350 k-points): 12 s on 16 vCPUs (AMD EPYC).", "Together these used 11 vCPU-minutes."]}}